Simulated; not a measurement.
{"formula": "Co6GeSi", "space_group": "P4/mmm", "property": "electric field gradients and quadrupole couplings", "method": {"name": "r²SCAN", "program": "dft", "known_error": "In our tests on 74 crystals, none a known magnet or with a U, 83 quadrupole couplings lay typically 10% from the measured ones, but small ones can be far off, and in four salts with nearly degenerate d orbitals Fe's Mössbauer splittings were mostly 1.6 to 3 times too large."}, "notes": ["The gradients are those of the magnetic state, whose order, uneven filling of the orbitals or slight distortion can give a site a gradient or an asymmetry that the structure's symmetry forbids. An NQR line leaves out the hyperfine field of that order, which would split it.", "The remaining notes are on the crystal's structure and ground state.", "r²SCAN puts the magnetic metals Cr, Fe and Co too low in energy beside many of their compounds, so one that has been made can seem unstable, most of all where that element is among its competing phases.", "r²SCAN can give a metal moments that are too large, or that the real one lacks, and can choose the wrong order."], "caution": "Some of these results are doubtful; see the notes after them.", "structure": {"cell": {"a": 3.949, "c": 5.741}, "sites": [["Co", "1a", 0, 0, 0], ["Co", "1b", 0, 0, 0.5], ["Co", "4i", 0, 0.5, 0.2598], ["Ge", "1c", 0.5, 0.5, 0], ["Si", "1d", 0.5, 0.5, 0.5]], "relaxed_in": "r²SCAN", "starting_structure": "a guess, made by putting other elements into another crystal's structure, and relaxing or resizing it with learned potentials"}, "values": {"sites": null}, "ground_state": {"method": "r²SCAN", "program": "dft", "energy_above_hull_meV_per_atom": 40, "magnetic_order": "ferromagnetic"}, "notes_on_the_results": {"notes": ["The gradients are for atoms at rest. Vzz is the tensor's principal value of largest size, in 10²¹ V/m², and η its asymmetry. C_Q is the size of eQVzz/h, for ⁵⁹Co, which has spin 7/2 and Q = +420 mb (Stone, IAEA, INDC(NDS)-0833, 2021). A site's number counts its element's sites in the structure's order. None is given as a value, since a gradient at Co didn't settle.", "The gradient at Co1 didn't settle, since its Vzz of about +2.84 changes by 6.20 on a coarser mesh of k-points.", "The gradient at Co2 didn't settle, since its Vzz of about −2.07 changes by 0.65 on a coarser mesh of k-points.", "At Co3, Vzz = +1.40 along c and η = 0.30, so ⁵⁹Co has C_Q = 14.2 MHz and its highest NQR line at 3.02 MHz. A coarser mesh of k-points changes it by 19%.", "Vzz at other sites: Ge +4.22, Si +1.71.", "At another element's site that isn't called unsure, a coarser mesh of k-points may change the gradient by up to a quarter, or by 0.04 × 10²¹ V/m² where it is small.", "The remaining notes are on the crystal's structure and ground state.", "The crystal's relaxation moved far from the starting structure."]}, "run_times": {"this_property": ["r²SCAN single point with electric field gradients, 2 runs (8 atoms, spin-polarised): 52 s (2,016 k-points) and 97 s (4,356 k-points) on 16 vCPUs (AMD EPYC).", "r²SCAN single point (8 atoms, 972 k-points, spin-polarised): 85 s on 4 vCPUs (AMD EPYC).", "Together these used 45 vCPU-minutes."]}}